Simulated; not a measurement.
{"formula": "Ta3SeI7", "space_group": "P6_3mc", "property": "spin–orbit splittings at the band edges", "method": {"name": "r²SCAN with spin–orbit coupling", "program": "dft", "known_error": "In our tests on 11 semiconductors with no atom heavier than tellurium, r²SCAN's split-off energies were typically 5% under the measured ones (in Carrier and Wei, arXiv:cond-mat/0403409), while its gaps are usually too narrow, and its spin splittings have had only one test against measurement (Sakano et al., arXiv:1205.3005)."}, "notes": ["The bands, and so the gap, were made self-consistent with spin–orbit coupling, with no atom moved."], "caution": "Some of these results are doubtful; see the notes after them.", "values": {"r²SCAN_gap_without_the_coupling_eV": 0.74, "r²SCAN_gap_with_the_coupling_eV": 0.71, "valence_top_at": "Γ", "conduction_bottom_at": "Γ", "valence_spin_splitting_meV": 0, "valence_spin_splitting_coefficient_α_eV_Å": "under 0.05", "conduction_spin_splitting_meV": 0, "conduction_spin_splitting_coefficient_α_eV_Å": 0.1}, "structure": {"cell": {"a": 7.578, "c": 13.689}, "sites": [["Ta", "6c", 0.1292, 0.8708, 0], ["Se", "2a", 0, 0, 0.1374], ["I", "2b", "1/3", "2/3", 0.8946], ["I", "6c", 0.169, 0.831, 0.3646], ["I", "6c", 0.4975, 0.5025, 0.613]], "relaxed_in": "r²SCAN+rVV10", "starting_structure": "a calculated one from the Materials Project"}, "ground_state": {"method": "r²SCAN+rVV10", "program": "dft", "energy_above_hull_meV_per_atom": 0, "magnetic_order": "none"}, "notes_on_the_results": {"notes": ["r²SCAN's gap with the coupling, 0.71 eV, is well under HSE06's with spin–orbit coupling, 1.20, which can make the spin splittings many times too large.", "Without the coupling, neither edge is a threefold level that lies clear of the other bands, so no split-off energy is given.", "Spins at the valence edge: the band's two branches lie within 1 meV of each other. Near Γ they have no splitting that is linear in k, or one with a coefficient under 0.05 eV Å.", "Spins at the conduction edge: the band's two branches lie within 1 meV of each other. Near Γ they part by 2αk, with a linear coefficient α of 0.10 eV Å across [0 0 1] and next to nothing along it. The spins circle round the point at right angles to k, in Rashba's pattern. Their component along any one axis makes up at most 50% of their squared length, with each direction of k weighted by its splitting squared. Rashba's pattern makes up 100% of the spins' squared length, with the same weights.", "The remaining notes are on the crystal's structure and ground state.", "At its size, the gap in r²SCAN+rVV10 is typically 20 to 40% too narrow, by our tests, and can be under half the real one."]}, "run_times": {"this_property": ["r²SCAN single point, 2 runs (22 atoms): 26 s (18 k-points) and 36 s (75 k-points) on 4 vCPUs (AMD EPYC).", "r²SCAN single point with band energies, 2 runs (22 atoms, 48 k-points): 19 s (bands at 13 k-points) and 34 s (bands at 40 k-points) on 16 vCPUs (AMD EPYC).", "r²SCAN+SOC single point with band energies (22 atoms, 32 k-points, with a search for the band edges over many further k-points): 3.0 min on 16 vCPUs (AMD EPYC).", "Together these used 67 vCPU-minutes."]}}